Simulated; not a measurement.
{"formula": "Zr2Pd2In", "space_group": "P4_2/mnm", "property": "orbital make-up of the electronic states", "method": {"name": "r²SCAN, with Löwdin's projections of the states", "program": "our DFT code", "known_error": "In our tests on 61 crystals, our DFT code and VASP agreed within 0.05 eV on a centre and 1 point on a share nine times in ten, but another choice of orbitals often changes a share by 10 to 60% of itself, and typically moves a centre by 0.1 eV, or by 0.3 for an early metal's d and 0.7 for a metal's p."}, "notes": ["Our DFT code projects the states on free atoms' orbitals, made orthogonal by Löwdin's method, and our own script averages over energy, so counts and shares are approximate.", "A shell's centre is the mean energy of the middle 80% of its filled states, over all its element's atoms, and its marks are the means around their 10% and 90% points. Its count includes its share of the bonds, so a formally empty shell has one too.", "Energies are from the Fermi level, and states are counted down to −12 eV, or −17 for Zr 4d, In 5s and In 5p. A shell may have gaps between its marks, so its centre is a mean and needn't be a level. Weight in a distant band can pull a mark far out, and the centre too.", "Densities of states are of both spins, and are converged to about 5%, except beside narrow peaks and in dips. Those at the Fermi level are averaged over about 0.1 eV, so beside a steep edge they take in its tail.", "The rest of the states lies in shells that aren't named, such as most elements' outer s, or in no orbital, as between the atoms. Most metals' empty p shells aren't projected on, so their neighbours' counts and shares take in part of that weight.", "These states are calculated without spin–orbit coupling, which would split In 5p."], "caution": "The crystal's structure or ground state is in some doubt; see the notes after the results.", "structure": {"cell": {"a": 7.483, "c": 6.877}, "sites": [["Zr", "4f", 0.1546, 0.1546, 0], ["Zr", "4g", 0.3145, 0.6855, 0], ["Pd", "8j", 0.3706, 0.3706, 0.2185], ["In", "4d", 0, 0.5, 0.25]], "relaxed_in": "r²SCAN", "starting_structure": "a calculated one from the Alexandria database"}, "values": {"filled_shells": {"Zr 4d": {"electrons_per_atom": 2.9, "centre_eV": -2.31, "lower_mark_eV": -5.1, "upper_mark_eV": -0.3}, "Pd 4d": {"electrons_per_atom": 9.2, "centre_eV": -3.88, "lower_mark_eV": -5.0, "upper_mark_eV": -2.5}, "In 5s": {"electrons_per_atom": 1.2, "centre_eV": -5.93, "lower_mark_eV": -7.6, "upper_mark_eV": -2.1}, "In 5p": {"electrons_per_atom": 2.4, "centre_eV": -2.58, "lower_mark_eV": -5.4, "upper_mark_eV": -0.5}}, "states_at_the_fermi_level_per_eV_per_atom": 0.58, "mean_states_per_eV_per_atom_in_ranges_from_the_fermi_level": {"−1.5 to 0 eV": 0.63, "−0.3 to 0 eV": 0.72, "0 to 0.3 eV": 0.57, "0 to 1.5 eV": 0.6}, "shares_at_the_fermi_level_percent": {"Zr 4d": 59, "In 5p": 14, "Pd 4d": 10, "In 5s": 1, "the rest": 17}, "states_at_the_fermi_level_per_eV_per_atom_of_its_element": {"Zr 4d": 0.87, "Pd 4d": 0.14, "In 5s": 0.024, "In 5p": 0.39}}, "ground_state": {"method": "r²SCAN", "program": "our DFT code", "energy_above_hull_meV_per_atom": 0, "magnetic_order": "none"}, "notes_on_the_results": {"notes": ["Within 1.5 eV of the Fermi level the density of states, per eV and atom and averaged over about 0.1 eV, is highest (0.88) at +0.90 eV. Within 1.5 eV of the Fermi level it is lowest (0.37) at +0.70 eV.", "The remaining notes are on the crystal's structure and ground state.", "Learned potentials relaxed some other structures of this formula and put them higher, and DFT didn't calculate them, so one may still be lower."]}, "run_times": {"this_property": ["Our DFT code, r²SCAN single point with density of states (20 atoms, 5×5×5 k-mesh, 810-point k-mesh for the density of states): 30 s on 16 vCPUs (AMD EPYC)."]}}